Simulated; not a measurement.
{"film": "amorphous In–Zn oxide (In:Zn = 1:2)", "defect": "one added H", "method": "Plane-wave PAW DFT in VASP 6.6.1, with the potentials In_d, Ga_d_GW, Zn, O and H, at 450 eV, in a periodic amorphous cell of about 72 metal atoms, made self-consistent at the one k-point (¼, ¼, ¼). Each run begins with a rough one in PBEsol, which in a charged cell gives a BRMIX warning, as it starts from neutral atoms. Every run is a single point at a structure that r²SCAN relaxed in our DFT code, in a cell that a learned potential had quenched. A defect's structure is a minimum from a search about one site. It needn't be the lowest there, nor its charge the stable one. The cell has one defect for about 100 O, and a uniform background cancels any charge. Its O are matched to the perfect film's by the least movement, which also names any vacant site, and a distance from the defect is from the nearest of that site and its H. r²SCAN and LAK are meta-GGAs, and HSE06 is a screened hybrid. A shift is a core electron's binding energy, as XPS sees it, less its element's mean in the perfect cell. An initial-state shift has no hole, and is that of the depth of r²SCAN's 1s level, for the metals too. A shift with the hole comes from the cost in total energy of taking an electron from one atom's O 1s, In 3d, Ga 2p or Zn 2p shell and out of the cell, while the valence electrons relax, without spin, and the atoms and the other core electrons are held. That cost less the 1s level's depth is set against its mean over eight O, or two atoms of that metal, drawn at random from the perfect cell, and the difference is added to the initial-state shift. A defect's cell is aligned with the perfect one on the levels of the half of the atoms that lie furthest from the defect. The atoms described are any hydroxyl's O, the nearest metal to any H on metal and, where electrons are trapped, the nearby metal or pair of metals whose spheres gain most s electrons in r²SCAN. Beside an H, those must also match the metals that hold the electrons in our DFT code. If that leaves no O or no metal, the most changed one is added, which is that within 4 Å whose 1s level the defect moves most, up or down. In, Ga and Zn count as bonded to O within 2.65, 2.35 and 2.5 Å, and to H within 2.45, 2.2 and 2.25, and H to O within 1.3.", "film's_making": "The film is modelled by 7 cubic, periodic and stoichiometric cells of 156 atoms, with no surface and no hydrogen of their own. A learned potential cooled each from a melt, at 10 K/ps from 1,900 to 700 K, at no pressure. 1 more of this film's cells was dropped for beginning to crystallise. r²SCAN relaxed the cells to zero pressure, though a cube keeps a shear stress of about 1 GPa, and aged them: it put a vacancy (neutral, and +2) or a proton at each O, or a hydride beside each metal atom, relaxed, undid that and relaxed again, and kept any form that was over 0.04 eV lower with no O–O or metal–metal bond. A wider search can still find lower ones. A sputtered or ALD film isn't made so, and its structure may differ.", "known_errors": "An initial-state shift can have the wrong sign beside a defect: in our first 450 or so defects, r²SCAN's hole added 0.4 to 1.0 eV at a hydroxyl, and took 0.3 to 1.0 eV from a metal with trapped electrons, 0.2 ± 0.1 from a hydride's metal and 0.1 ± 0.2 from an O beside a vacancy. Beside a charged defect that was alone, with no free carriers, the shifts would be roughly 0.2 eV higher for each positive charge and lower for each negative one, which can be 100% of them, and that isn't added. The few drawn atoms leave the zero of the shifts with a hole unsure by about 0.04 eV, or 8% of a shift of 0.5 eV. In five defects' cells, a cutoff of 600 eV or four k-points moved r²SCAN's shifts by at most 0.01 eV, or 2% of their mean size. Between gases, such shifts were within about 5% of those of PySCF with all electrons, though each metal had only two or three gases. No larger cell was tried, and no second code has repeated a film.", "lab_check": "Against hydroxyls' measured O 1s shifts in eight crystalline hydroxides and oxyhydroxides, r²SCAN's were 14% (0.16 eV) off on average, mostly too small, which passes our bar of 25%. LAK's and HSE06's were 12% off. In amorphous InGaZnO₄, ZnGa₂O₄ and ZnAl₂O₄, seven separations of O 1s from a metal's line, less the same in that metal's own oxide, were 92% (0.23 eV) off in r²SCAN, which misses that bar, though the sources themselves scatter by 0.1 to 0.3 eV. The shifts of metal–metal bonds in GaSe and InSe had the right sign and were 33% too small, but are too few for a test. No shift at a vacancy or a hydride was checked.", "series": "XPS shifts: added H atoms in amorphous In–Zn oxide (In:Zn = 1:2)", "cell": {"name": "cell 2, site 138", "atoms_with_no_defect": "In24 Zn48 O84", "side_Å": 12.53, "film's_density_g/cm³": 6.17}, "charge": "−1", "hydrogen_is": "H on metal", "atoms_within_4_Å_of_the_defect_or_described_below,_by_their_numbers_in_this_cell,_xyz_in_Å": "H 156: 0.00 0.00 0.00; Zn 53: -1.49 0.10 -0.70; In 14: 0.72 -1.72 0.08; O 138: 2.52 -0.45 0.40; O 103: -0.92 1.77 -1.68; O 98: -1.27 -2.16 0.74; Zn 52: 2.20 1.48 -0.08; O 128: 0.81 2.35 1.03; Zn 55: -0.92 2.63 0.07; Zn 29: 0.60 1.09 2.54; O 123: -2.51 1.45 0.36; O 126: -1.26 0.61 2.79; O 117: 0.46 -2.33 -2.06; Zn 42: -2.03 -1.16 2.19; O 132: -2.41 -0.64 -2.17; O 129: 0.95 -1.88 2.90; O 139: 2.38 2.11 -1.95; O 133: 1.76 -3.46 0.43; In 9: 0.46 2.63 -2.88; Zn 60: -1.25 -2.12 -3.07", "about_this_form": ["This form is a minimum in r²SCAN, but not in HSE06. Relaxing it in HSE06 in our DFT code led to another structure, with a move of 0.6 Å. All values here, HSE06's included, are at r²SCAN's structure.", "This form came from a search for H on metal, which usually isn't the lowest at this charge: in r²SCAN a hydroxyl beside a metal–metal bond is often lower."], "atoms": [{"line": "O 1s of atom 138", "is": "the most changed O within 4 Å", "neighbours_(and_how_many_O_each_metal_has)": "Zn at 1.93 Å (4 O), Zn at 2.00 Å (4 O), Zn at 2.17 Å (4 O), In at 2.23 Å (4 O)", "from_the_defect_Å": 2.59, "in_the_perfect_film": "Zn at 1.90 Å (4 O), Zn at 1.93 Å (4 O), In at 2.03 Å (4 O)", "moved_from_there_Å": 0.48, "initial-state_shift_in_r²SCAN_eV": 0.37, "of_which_the_change_from_the_perfect_film_eV": 0.44, "shift_with_the_hole_eV": {"r²SCAN": 0.23, "LAK": 0.22, "HSE06": 0.21}}, {"line": "Zn 2p of atom 53", "is": "the nearest metal to an H on metal", "neighbours": "O at 1.88, 2.00 and 2.01 Å; H at 1.65 Å; nearest metal Zn at 2.70 Å", "from_the_defect_Å": 1.65, "in_the_perfect_film": "O at 1.90, 1.94, 1.98 and 1.98 Å; nearest metal Zn at 2.78 Å", "moved_from_there_Å": 0.22, "initial-state_shift_in_r²SCAN_eV": 0.61, "of_which_the_change_from_the_perfect_film_eV": 0.81, "shift_with_the_hole_eV": {"r²SCAN": 0.29, "LAK": 0.22, "HSE06": 0.26}}], "other_atoms_within_4_Å": {"columns": "the atom (and its neighbours), its distance from the defect in Å, its initial-state shift in r²SCAN, and the change in that from the perfect film, in eV", "rows": ["In 14 (4 O and 1 H, was 4 O) 1.86 0.47 0.28", "O 103 (InZn2) 2.60 -0.56 -0.19", "O 98 (InZn2) 2.62 0.00 -0.20", "Zn 52 (4 O) 2.65 0.09 0.49", "O 128 (Zn4) 2.69 0.34 0.23", "Zn 55 (4 O) 2.79 0.04 0.02", "Zn 29 (3 O) 2.83 0.91 0.14", "O 123 (In2Zn2) 2.92 0.38 -0.04", "O 126 (In2Zn2) 3.13 0.18 0.05", "O 117 (InZn3) 3.15 0.37 -0.17", "Zn 42 (4 O) 3.20 0.49 0.01", "O 132 (In2Zn2) 3.30 -0.08 -0.19", "O 129 (InZn2) 3.59 0.18 0.12", "O 139 (In2Zn2) 3.72 -0.04 0.23", "O 133 (InZn3) 3.91 0.22 0.00", "In 9 (5 O) 3.93 -0.17 0.02", "Zn 60 (4 O) 3.94 -0.22 -0.20"]}, "initial-state_shifts_in_r²SCAN_of_the_cell's_84_O": {"mean_change_from_the_perfect_film_of_the_11_within_4_Å_eV": 0.02, "greatest_eV": {"here": 0.68, "at_the_same_sites_in_the_perfect_film": 0.76}, "number_over_+0.8_eV": {"here": 0, "at_the_same_sites_in_the_perfect_film": 0}}, "rough_addition_to_the_shifts_beside_the_defect_if_it_were_alone,_with_no_background_or_free_carriers,_as_a_point_charge_in_the_film's_calculated_static_permittivity_eV": -0.19, "mean_seconds_for_one_hole_on_16_vCPUs,_with_the_last_two_starting_from_r²SCAN's_orbitals": {"the start in PBEsol": 162, "r²SCAN": 324, "LAK": 334, "HSE06": 1751}, "run_times": ["r²SCAN ground state, with core levels and field gradients, in VASP, 2 runs (156 to 157 atoms): 343 to 508 s each on 16 vCPUs (AMD EPYC).", "single points with a core hole in r²SCAN, then LAK, then HSE06, in VASP, 2 runs (157 atoms): 2,489 to 2,657 s each on 16 vCPUs (AMD EPYC, Intel Xeon).", "LAK ground state, with core levels and field gradients, in VASP (157 atoms): 524 s on 16 vCPUs (Intel Xeon).", "HSE06 ground state, with core levels and field gradients, in VASP (157 atoms): 2,416 s on 16 vCPUs (Intel Xeon)."]}